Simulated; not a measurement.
{"formula": "Ca4Si2O7F2", "space_group": "P2_1/c", "property": "effective masses", "method": {"name": "r²SCAN without spin–orbit coupling or phonons, as the bare bands' conductivity masses, averaged over each edge's carriers at 300 K", "program": "The DFT code and BoltzTraP2 26.3.1", "known_error": "We have no test on bands as narrow as its holes', whose masses depend strongly on the functional, and whose real carriers often hop as small polarons, while in our tests the electrons' masses of 12 semiconductors were 8% off HSE06's."}, "notes": ["A carrier's mass is the harmonic mean over directions.", "The distance to the next band is the least at one k-point, among the states within 0.1 eV of the edge.", "Values are capped at 50 mₑ. A heavier mass is only rough, and the interpolation's noise can make it far too light.", "Coordinates of k are in the reciprocal axes of the conventional cell.", "The remaining notes are on the crystal's structure and ground state.", "The gap in r²SCAN is typically 20 to 30% too narrow, by our tests."], "values": {"electron_mass_mₑ": 0.54, "electron_masses_by_direction_mₑ": {"at 6° from the normal to the bc plane": 0.52, "at 6° from c": 0.54, "along b": 0.57}, "electron_density_of_states_mass_mₑ": 0.54, "effective_density_of_conduction_states_at_300_K_per_cm3": 9.8e+18, "conduction_bottom_at": "Γ", "distance_to_the_next_conduction_band_eV": 1.01, "hole_mass_mₑ": 7.2, "hole_masses_by_direction_mₑ": {"at 7° from a": 2.9, "at 7° from the normal to the ab plane": 19, "along b": "over 50"}, "hole_density_of_states_mass_mₑ": 8.9, "effective_density_of_valence_states_at_300_K_per_cm3": 6.6e+20, "valence_top_at": "zone-boundary point k = (0.5, 0, 0)", "distance_to_the_next_valence_band_eV": 0.0}, "structure": {"cell": {"a": 7.524, "b": 10.527, "c": 10.88, "beta": 109.5}, "sites": [["Ca", "4e", 0.0296, 0.0847, 0.3159], ["Ca", "4e", 0.1639, 0.6326, 0.586], ["Ca", "4e", 0.3298, 0.1351, 0.9239], ["Ca", "4e", 0.4703, 0.5964, 0.2007], ["Si", "4e", 0.227, 0.194, 0.6326], ["Si", "4e", 0.3477, 0.6918, 0.8778], ["O", "4e", 0.0887, 0.2358, 0.4904], ["O", "4e", 0.2184, 0.0467, 0.67], ["O", "4e", 0.2291, 0.2187, 0.2559], ["O", "4e", 0.2209, 0.7195, 0.2599], ["O", "4e", 0.3024, 0.5447, 0.8374], ["O", "4e", 0.3612, 0.7324, 0.0242], ["O", "4e", 0.4363, 0.2292, 0.6209], ["F", "4e", 0.0748, -0.0005, 0.8968], ["F", "4e", 0.4274, 0.505, 0.6003]], "relaxed_in": "r²SCAN", "starting_structure": "a measured one from the Crystallography Open Database"}, "ground_state": {"method": "r²SCAN", "program": "dft", "energy_above_hull_meV_per_atom": 0, "magnetic_order": "none"}, "notes_on_the_results": {"notes": ["Holes, whose edge lies at the zone-boundary point k = (0.5, 0, 0): 2.86 mₑ at 7° from a, 19.2 at 7° from the normal to the ab plane and 60 along b, with a harmonic mean of 7.16. Their density-of-states mass, with all bands and valleys, is 8.88 mₑ. At the edge's own wavevector, the next band lies 0.03 eV lower. Among the states within 0.1 eV of the edge, that vertical distance falls to zero."]}, "run_times": {"this_property": ["r²SCAN single point with band energies, 5 runs (60 atoms, 20 k-points): from 50 s (bands at 26 k-points) to 4.2 min (bands at 320 k-points) on 16 vCPUs (AMD EPYC), summing to 14 min.", "BoltzTraP2, band interpolation and Boltzmann transport (60 atoms, 16 bands, 340 irreducible k-points): 4 s on 4 vCPUs (AMD EPYC).", "Together these used 3.6 vCPU-hours."]}}